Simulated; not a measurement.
{"step": "CCHCHCHCH(C)O* → CCHCCHCH(C)O* + H*", "face": "Ru(10-15)", "about": "Part of a network of reactions for the thermal atomic layer deposition of Ru on itself. The slab was cut from the crystal at rev-vdW-DF2's lattice (a = 2.711, c = 4.276 Å), and is 7.2 Å thick, with its lowest 50% of atoms held. It has narrow (0001) terraces, between steps of both close-packed sorts. In rev-vdW-DF2's tests of this slab with Cl, CO and an adatom, a finer k-mesh than the energies' moved an energy of adsorption by up to 0.01 eV (0.6%), a wider cell (where the site was the same) by 0.01 eV (0.6%), and more held layers by 0.13 eV (7.0%), where the percentages are of those energies' mean size.", "method": "Plane-wave PAW DFT in our DFT code. rev-vdW-DF2 made the structures and vibrations, from starts that learned potentials proposed, and r²SCAN+rVV10, optB88-vdW and RPBE are single points on those structures. optB88-vdW is close kin to rev-vdW-DF2, so their agreement shows little, and RPBE has no dispersion, so it binds large fragments too weakly. A star marks what is adsorbed. Each fragment is alone in its cell on a clean face, where a film that grows is crowded and rough. Energies are electronic, with no zero-point energy unless they say so. The slab is Ru80, with its lowest 40 atoms held, in a cell of 1.35 nm² by 22.5 Å, with a dipole correction. Its k-mesh is 2×2 shifted for structures and 3×3 for energies, which are extrapolated from a Gaussian smearing of 0.2 eV. Each energy had a search for lower electronic states. rev-vdW-DF2's also tested for a magnet, and the other methods have spin only where it found one. Wavenumbers are with the slab held still, so by the reduced mass the stretch of a bond to one of its atoms is too low, by up to about half where that atom is much the lighter. Reactants and products are each at their lowest found, and apart, from runs that aren't among those timed here. Atoms count as bonded within 1.22 times the sum of their covalent radii plus 0.1 Å, and hollows of different stacking aren't told apart.", "search": "The learned potential PET-MAD began 18 scans and 40 guesses with the bonds half made, and refined the lowest, which it also tried at 24 other places. Another learned potential climbed from 32 copies of the lowest tops. DFT tried 2 of the lowest paths, and a lower one may exist. Moves between sites and conformers are taken to be faster than the step. One calculator jumped between all these structures, which is the likely cause of any warning on its trajectory's energy.", "known_errors": ["Against 15 barriers of small molecules on Ru, Rh, Ir and NiAl, derived from measurements (three are those of functionals that match molecular beams, one of them RPBE), the mean absolute error was 0.41 eV (46% of the mean size) in rev-vdW-DF2, 0.50 (55%) in r²SCAN+rVV10, 0.35 (39%) in optB88-vdW and 0.16 (18%) in RPBE. On average rev-vdW-DF2 put the 7 from the gas 0.56 eV (77%) too low, the 5 splittings on the surface 0.29 eV (31%) too low and the 3 recombinations 0.28 eV (22%) too high. In rev-vdW-DF2, 29 differences between them of over 0.2 eV (0.87 on average) were 58% off, and 86% had the right sign. So rev-vdW-DF2 missed our pass mark (0.2 eV and 25%, with differences under 50% off and 85% right in sign). RPBE met it. Trends between faces are barely tested. No measured case had a halogen, a precursor or a large ligand, or was on Mo or a silicide.", "A random 162 steps were searched again on PET-MAD alone, about three times as hard and from another seed. In rev-vdW-DF2 its top was over 0.1 eV lower (about 14% of a typical barrier) in 24, and that much higher in 11. Only 10 of the lower ones were converged saddles that lead to the products, and those were at most 0.5 eV lower.", "As a test of the program alone, VASP made r²SCAN+rVV10 single points on the same structures for 1099 steps of smaller fragments without spin. Its barriers differed from our DFT code's by a mean 0.004 eV (0.6% of their mean size), and by at most 0.03."], "outcome": "The top is a saddle that was converged on DFT's forces, with a negative curvature along its mode. DFT relaxations from its two sides gave the structures before and after it. Those could stop at 0.05 eV/Å, so either may be a shelf and no true minimum.", "top_above_the_reactants_eV": {"rev-vdW-DF2": 1.27, "r²SCAN+rVV10": 1.27, "optB88-vdW": 1.42, "RPBE": 1.53, "range": "0.26 eV, 19% of their mean size (0.15 eV without RPBE)"}, "reaction_energy_eV": {"rev-vdW-DF2": 0.42, "r²SCAN+rVV10": 0.38, "optB88-vdW": 0.46, "RPBE": 0.57, "range": "0.19 eV, 42% of their mean size (0.08 eV without RPBE)", "signs": "agree"}, "rates": {"about": "By transition-state theory, at kT/h over the highest in free energy of the top and the two sides, with no tunnelling, diffusion or count of equivalent paths. Where two fragments meet, a constant is per site, and is to be multiplied by both coverages. The adsorbate's atoms vibrate harmonically on a rigid slab, with imaginary modes and those under 50 cm⁻¹ raised to that, which understates the entropy of what is loosely bound.", "°C": [200, 300, 400], "forward": {"rev-vdW-DF2_zero_point_change_to_the_top_eV": -0.22, "rev-vdW-DF2_prefactor_over_the_top_at_300_°C_per_s": "1.2e+13", "log10_rate_constant_per_s": {"rev-vdW-DF2": [1.8, 3.8, 5.3], "r²SCAN+rVV10": [1.8, 3.9, 5.3], "optB88-vdW": [0.2, 2.6, 4.2], "RPBE": [-1.0, 1.6, 3.4], "range": [2.8, 2.3, 1.9], "range_without_RPBE": [1.6, 1.3, 1.1]}}, "backward": {"rev-vdW-DF2_zero_point_change_to_the_top_eV": -0.08, "rev-vdW-DF2_prefactor_over_the_top_at_300_°C_per_s": "1.4e+13", "log10_rate_constant_per_s": {"rev-vdW-DF2": [4.8, 6.4, 7.4], "r²SCAN+rVV10": [4.4, 6.0, 7.1], "optB88-vdW": [3.7, 5.5, 6.7], "RPBE": [3.6, 5.3, 6.6], "range": [1.2, 1.1, 0.8], "range_without_RPBE": [1.1, 0.9, 0.7]}}}, "in_rev-vdW-DF2": {"apart": {"CCHCHCHCH(C)O*": "C to 3 Ru (×2); C to 1 Ru (×3); O to 1 Ru", "CCHCCHCH(C)O*": "C to 3 Ru (×2); C to 1 Ru (×2); C to 2 Ru; O to 2 Ru", "H*": "H to 2 Ru"}, "along_the_path": {"before": {"eV_against_the_top_on_the_structures_mesh": -0.32, "parting_C4–H5_Å": 1.15, "bonded": "C to 4 Ru; C to 1 Ru (×3); C to 3 Ru; O to 2 Ru"}, "top": {"eV_against_the_top_on_the_structures_mesh": 0.0, "parting_C4–H5_Å": 1.59, "bonded": "C to 4 Ru; C to 1 Ru (×2); C to 2 Ru; H to 1 Ru; C to 3 Ru; O to 2 Ru"}, "after": {"eV_against_the_top_on_the_structures_mesh": -0.67, "parting_C4–H5_Å": 3.21, "bonded": "C to 4 Ru; C to 1 Ru (×2); C to 2 Ru; H to 3 Ru; C to 3 Ru; O to 2 Ru"}}, "at_the_top": {"bonds_to_the_slab_Å": {"C1–Ru(s)": [2.12, 2.16, 2.19, 2.2], "C2–Ru(s)": [2.22], "C4–Ru(s)": [2.23, 2.37], "H5–Ru(s)": [1.69], "C6–Ru(s)": [2.2], "C10–Ru(s)": [1.97, 2.02, 2.07], "O11–Ru(s)": [2.04, 2.16]}, "own_bonds_Å": {"C1–C2": 1.44, "C2–C4": 1.52, "C4–C6": 1.49, "C6–C8": 1.53, "C8–C10": 1.5, "C8–O11": 1.47}, "bader_charge_e": -2.01, "bader_charges_e": {"C1": -0.56, "C2": -0.1, "C4": -0.25, "C6": -0.14, "C8": 0.44, "C10": -0.52, "O11": -0.93}, "work_function_eV": {"clean": 4.87, "with_it": 4.67}, "d_band_centre_of_the_bonded_atoms_when_clean_eV": -1.45, "largest_move_of_a_slab_atom_Å": 0.22, "wavenumbers_cm-1": "846i 207 257 278 307 321 358 375 396 424 431 463 473 478 608 612 676 709 797 819 894 942 1056 1098 1136 1185 1202 1248 1302 1730 2889 2907 2921", "structure_Å": "C1 0.00 0.00 0.10; C2 -0.27 1.07 1.03; H3 -0.01 1.00 2.10; C4 -1.05 2.29 0.58; H5 -2.57 2.14 1.06; C6 -0.42 3.47 1.21; H7 0.07 3.22 2.18; C8 -0.90 4.93 1.22; H9 -1.48 5.25 2.11; C10 -1.56 5.27 -0.08; O11 0.41 5.61 1.27; Ru(s) -0.65 1.30 -1.54; Ru(s) -0.43 -1.40 -1.43; Ru(s) 1.58 1.52 -0.12; Ru(s) 1.80 -1.17 -0.13; Ru(s) -2.97 2.35 -0.56; Ru(s) 1.28 4.13 -0.03; Ru(s) -1.25 6.72 -1.45; Ru(s) -0.94 3.95 -1.54; Ru(s) -3.44 5.07 -0.65; Ru(s) 1.03 7.00 -0.08"}}, "run_times": ["a search for a fragment's poses with the learned potential PET-MAD (91 atoms): 772 s on 16 vCPUs (AMD EPYC).", "a search for a step's saddles with the learned potential PET-MAD (91 atoms): 875 s on 16 vCPUs (AMD EPYC).", "rev-vdW-DF2 search for a saddle and its ends in our DFT code, with the learned potential PET-MAD choosing the steps (91 atoms): 1,287 s on 16 vCPUs (Intel Xeon).", "rev-vdW-DF2 relaxation of a slab in our DFT code (80 atoms): 45 s on 16 vCPUs (AMD EPYC).", "rev-vdW-DF2 single point on a slab in our DFT code, with a search for lower electronic states, 3 runs (80 to 91 atoms): 29 to 439 s each on 16 vCPUs (AMD EPYC).", "r²SCAN+rVV10 single point on a slab in our DFT code, with a search for lower electronic states, 2 runs (80 to 91 atoms): 156 to 305 s each on 16 vCPUs (AMD EPYC, Intel Xeon).", "optB88-vdW single point on a slab in our DFT code, with a search for lower electronic states, 2 runs (80 to 91 atoms): 54 to 125 s each on 16 vCPUs (AMD EPYC, Intel Xeon).", "RPBE single point on a slab in our DFT code, with a search for lower electronic states, 2 runs (80 to 91 atoms): 37 to 76 s each on 16 vCPUs (AMD EPYC, Intel Xeon).", "searches for saddles and their ends with a learned potential, and not DFT (91 atoms): 27 s on one shared H100.", "rev-vdW-DF2 force constants of an adsorbate by finite differences in our DFT code, 2 runs (91 atoms): 725 to 888 s each on 16 vCPUs (AMD EPYC)."]}